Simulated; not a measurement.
{"formula": "PrCu4Al8", "space_group": "I4/mmm", "property": "pair of antisites", "of": {"defect": "Al and Cu on each other's sites", "charge": 0}, "method": {"name": "r²SCAN supercell, relaxed in a fixed cell", "program": "our DFT code", "known_error": "It wasn't checked against measurement; in our tests larger cells changed it by up to 0.52 eV, and may change it by more where the two atoms aren't neighbours or leave their sites."}, "notes": ["Two nearby atoms of unlike elements, from among Al, Cu and Pr, were exchanged in a supercell of 52 atoms that repeats every 10.2 Å, and all atoms were relaxed in the fixed cell.", "An element's sites are numbered in the order in which the structure lists them.", "The remaining notes are on the crystal's structure and ground state.", "Pr is calculated as trivalent, with its 4f electrons held in the core, so their moment and levels are left out. Its PAW file is pslibrary's, regenerated with an added f projector that was set by agreement with VASP."], "values": {"energy_to_exchange_two_nearby_atoms_eV": 0.48}, "structure": {"cell": {"a": 8.807, "c": 5.136}, "sites": [["Pr", "2a", 0, 0, 0], ["Cu", "8f", 0.25, 0.25, 0.25], ["Al", "8i", 0.3495, 0, 0], ["Al", "8j", 0.2774, 0.5, 0]], "relaxed_in": "r²SCAN", "starting_structure": "a calculated one from the Materials Project"}, "ground_state": {"method": "r²SCAN", "program": "our DFT code", "energy_above_hull_meV_per_atom": 1, "magnetic_order_without_4f_moments": "none"}, "notes_on_the_results": {"notes": ["The cheapest pair that stays exchanged is Al2–Cu (2.56 Å), whose exchange takes 0.48 eV.", "The mean distance to the atoms that were nearest to each site goes from 2.69 to 2.65 Å with Cu on Al2's site (7 Al and 3 Cu, which end at 2.50 to 2.81 Å) and from 2.62 to 2.65 Å with Al on Cu's site (3 Cu and 7 Al, which end at 2.50 to 2.78 Å).", "A learned potential (PET-OMat) gave DFT its first guesses, and found no other low minimum by pushing the atoms around this pair, leaving aside any in which it goes back. Also relaxed: Al1–Cu (2.70 Å), 0.27 eV higher; Cu–Pr (4.95 Å) from a pushed guess, 5.18 eV higher; Cu–Pr (4.95 Å) from its first guess, 5.74 eV higher. Part of that comparison is only on the relaxation's coarser k-points. Cu–Pr (3.37 Å) doesn't count, since on relaxing one of the two atoms goes back to its own site. Further pairs were relaxed only with that potential, which puts Al1–Pr (3.08 Å) and Al2–Pr (3.23 Å) higher, though it can misrank them."]}, "run_times": {"this_property": ["The learned potential PET-OMat, relaxations of a supercell with an antisite pair, 2 runs (52 atoms): 36 s (5 defect positions) and 50 s (1 defect position) on 16 vCPUs.", "Our DFT code, r²SCAN relaxation in a fixed cell, 7 runs (52 atoms, 3×3×3 k-mesh): from 34 s (5 steps) to 2.1 min (20 steps) on 16 vCPUs (AMD EPYC), summing to 7.4 min.", "Our DFT code, r²SCAN single point, 13 runs: from 10 s (13 atoms, 768 k-points) to 3.2 min (52 atoms, 192 k-points) on 16 vCPUs (AMD EPYC), summing to 17 min.", "Our DFT code, r²SCAN single point (13 atoms, 108 k-points): 10 s on 4 vCPUs (AMD EPYC).", "Together these used 6.9 vCPU-hours.", "Its runs, timed or not, include those on the perfect crystal."]}}